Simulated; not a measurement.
{"series": "IrO(acac)* → Ir(acac)* + O* (acac is acetylacetonate, C5H7O2), on the clean faces of conductors", "what_changes": "the face", "about": "These values are gathered from the members' own records, and the series may have further members that aren't given here. A pair of members is compared in the methods that have both. The methods disagree on it if two put it in opposite orders, each by more than any stated margin, and it's otherwise too close to tell if one is within that margin. Signs are counted likewise. A percentage is null where the mean size is within the margin. Agreement between methods doesn't show that they're right.", "quantities": [{"quantity": "the reaction's energy, in eV", "methods_and_checks": ["Plane-wave PAW DFT. rev-vdW-DF2 made the structures and vibrations, from starts that learned potentials proposed, and r²SCAN+rVV10, optB88-vdW and RPBE are single points on those structures. optB88-vdW is close kin to rev-vdW-DF2, so their agreement shows little, and RPBE has no dispersion, so it binds large fragments too weakly. A star marks what is adsorbed. Each fragment is alone in its cell on a clean face, where a film that grows is crowded and rough. Energies are electronic, with no zero-point energy unless they say so. Against 9 binding energies of H, O and small molecules on Ru, Rh and Ir, derived from measurements, the mean absolute error was 0.33 eV (29% of the mean size) in rev-vdW-DF2, 0.49 (43%) in r²SCAN+rVV10, 0.33 (29%) in optB88-vdW and 0.29 (25%) in RPBE. In rev-vdW-DF2, all of them were too strong. RPBE's error is mostly that of NH₃ and two alkanes, which it binds too weakly or not at all. In rev-vdW-DF2, 7 differences between them of over 0.2 eV (0.61 on average) were 25% off, and 100% had the right sign. So rev-vdW-DF2 missed our pass mark (0.2 eV and 25%, with differences under 50% off and 85% right in sign). Trends between faces are barely tested. No measured case had a halogen, a precursor or a large ligand, or was on Mo or a compound. In all 26 whole reactions that were checked against tabulated enthalpies (of metal halides, carbonyls and RuO₄), all four methods put the way from the gaseous precursor to the film too far uphill, by a mean 1.6 to 1.9 eV a molecule (47% to 57% of the mean size). Their spread doesn't show this error, and how it's shared among the steps is unknown."], "members": [{"member": "Ir(100)", "rev-vdW-DF2": -0.23, "r²SCAN+rVV10": -0.27, "optB88-vdW": -0.25, "RPBE": -0.25}, {"member": "Ir(111)", "rev-vdW-DF2": -0.09, "r²SCAN+rVV10": -0.17, "optB88-vdW": 0.02, "RPBE": 0.37}, {"member": "Ir(211)", "rev-vdW-DF2": -0.4, "r²SCAN+rVV10": -0.45, "optB88-vdW": -0.4, "RPBE": -0.6}], "agreement": {"margin": 0.05, "all methods but RPBE": {"on_each_member's_sign": {"agree": 2, "disagree": 0, "too_close_to_tell": 1}, "on_each_pair's_order": {"agree": 3, "disagree": 0}}, "all methods": {"on_each_member's_sign": {"agree": 2, "disagree": 1}, "on_each_pair's_order": {"agree": 3, "disagree": 0}}, "r²SCAN+rVV10 against rev-vdW-DF2": {"on_each_member's_sign": {"agree": 3, "disagree": 0}, "on_each_pair's_order": {"agree": 3, "disagree": 0}, "mean_difference": -0.0567, "mean_absolute_difference_as_percent_of_the_mean_size": 23.6, "mean_absolute_difference_in_changes_between_members_as_percent_of_their_mean_size": 12.9}, "optB88-vdW against rev-vdW-DF2": {"on_each_member's_sign": {"agree": 2, "disagree": 0, "too_close_to_tell": 1}, "on_each_pair's_order": {"agree": 3, "disagree": 0}, "mean_difference": 0.03, "mean_absolute_difference_as_percent_of_the_mean_size": 18.1, "mean_absolute_difference_in_changes_between_members_as_percent_of_their_mean_size": 41.9}, "RPBE against rev-vdW-DF2": {"on_each_member's_sign": {"agree": 2, "disagree": 1}, "on_each_pair's_order": {"agree": 3, "disagree": 0}, "mean_difference": 0.08, "mean_absolute_difference_as_percent_of_the_mean_size": 94.4, "mean_absolute_difference_in_changes_between_members_as_percent_of_their_mean_size": 212.9}}}, {"quantity": "the barrier, as the rise from the reactants to the highest of them, the top and the products, in eV", "methods_and_checks": ["Plane-wave PAW DFT. rev-vdW-DF2 made the structures and vibrations, from starts that learned potentials proposed, and r²SCAN+rVV10, optB88-vdW and RPBE are single points on those structures. optB88-vdW is close kin to rev-vdW-DF2, so their agreement shows little, and RPBE has no dispersion, so it binds large fragments too weakly. A star marks what is adsorbed. Each fragment is alone in its cell on a clean face, where a film that grows is crowded and rough. Energies are electronic, with no zero-point energy unless they say so. Against 15 barriers of small molecules on Ru, Rh, Ir and NiAl, derived from measurements (three are those of functionals that match molecular beams, one of them RPBE), the mean absolute error was 0.41 eV (46% of the mean size) in rev-vdW-DF2, 0.50 (55%) in r²SCAN+rVV10, 0.35 (39%) in optB88-vdW and 0.16 (18%) in RPBE. On average rev-vdW-DF2 put the 7 from the gas 0.56 eV (77%) too low, the 5 splittings on the surface 0.29 eV (31%) too low and the 3 recombinations 0.28 eV (22%) too high. In rev-vdW-DF2, 29 differences between them of over 0.2 eV (0.87 on average) were 58% off, and 86% had the right sign. So rev-vdW-DF2 missed our pass mark (0.2 eV and 25%, with differences under 50% off and 85% right in sign). RPBE met it. Trends between faces are barely tested. No measured case had a halogen, a precursor or a large ligand, or was on Mo or a silicide. In all 26 whole reactions that were checked against tabulated enthalpies (of metal halides, carbonyls and RuO₄), all four methods put the way from the gaseous precursor to the film too far uphill, by a mean 1.6 to 1.9 eV a molecule (47% to 57% of the mean size). Their spread doesn't show this error, and how it's shared among the steps is unknown."], "members": [{"member": "Ir(100)", "rev-vdW-DF2": 0.74, "r²SCAN+rVV10": 0.76, "optB88-vdW": 0.68, "RPBE": 0.73}, {"member": "Ir(111)", "rev-vdW-DF2": 0.59, "r²SCAN+rVV10": 0.7, "optB88-vdW": 0.6, "RPBE": 0.37}, {"member": "Ir(211)", "rev-vdW-DF2": 0.59, "r²SCAN+rVV10": 0.64, "optB88-vdW": 0.55, "RPBE": 0.57}], "agreement": {"margin": 0.05, "all methods but RPBE": {"on_each_member's_sign": {"agree": 3, "disagree": 0}, "on_each_pair's_order": {"agree": 2, "disagree": 0, "too_close_to_tell": 1}}, "all methods": {"on_each_member's_sign": {"agree": 3, "disagree": 0}, "on_each_pair's_order": {"agree": 2, "disagree": 1}}, "r²SCAN+rVV10 against rev-vdW-DF2": {"on_each_member's_sign": {"agree": 3, "disagree": 0}, "on_each_pair's_order": {"agree": 2, "disagree": 0, "too_close_to_tell": 1}, "mean_difference": 0.06, "mean_absolute_difference_as_percent_of_the_mean_size": 9.4, "mean_absolute_difference_in_changes_between_members_as_percent_of_their_mean_size": 60.0}, "optB88-vdW against rev-vdW-DF2": {"on_each_member's_sign": {"agree": 3, "disagree": 0}, "on_each_pair's_order": {"agree": 2, "disagree": 0, "too_close_to_tell": 1}, "mean_difference": -0.03, "mean_absolute_difference_as_percent_of_the_mean_size": 5.7, "mean_absolute_difference_in_changes_between_members_as_percent_of_their_mean_size": 46.7}, "RPBE against rev-vdW-DF2": {"on_each_member's_sign": {"agree": 3, "disagree": 0}, "on_each_pair's_order": {"agree": 2, "disagree": 0, "too_close_to_tell": 1}, "mean_difference": -0.0833, "mean_absolute_difference_as_percent_of_the_mean_size": 13.0, "mean_absolute_difference_in_changes_between_members_as_percent_of_their_mean_size": 140.0}}}]}